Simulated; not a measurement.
{"formula": "Zn4Si2O7(OH)2·H2O", "space_group": "Imm2", "property": "relaxed structure and ground state", "method": {"name": "BLYP", "program": "dft", "in_general": "The crystal is relaxed with density functional theory in a plane-wave PAW code, using BLYP, a GGA functional, with spin. DFT starts from a learned potential's guess (PET-MAD or PET-OMat) where that lies near the starting structure, and from the starting structure too where the guess goes far. A few collinear magnetic orders are tried wherever a moment survives, and the relaxation keeps the starting symmetry unless such an order lowers it. All this is at 0 K, for perfectly ordered crystals, without zero-point energy, spin–orbit coupling, a Hubbard U or long-range dispersion forces."}, "notes": ["Its formula, as written here, counts as 2 formula units."], "values": {"volume_Å3_per_atom": 12.28, "density_g_per_cm3": 3.26, "formation_energy_eV_per_atom": -1.773, "band_gap_eV": 3.14, "least_direct_gap_eV": 3.32, "magnetic_order": "none"}, "structure": {"cell": {"a": 8.606, "b": 10.911, "c": 5.231}, "sites": [["Zn", "8e", 0.2017, 0.1643, 0], ["H", "4c", 0.3737, 0, 0.1662], ["H", "4c", 0.4121, 0, 0.6453], ["Si", "4d", 0, 0.1467, 0.5061], ["O", "2a", 0, 0, 0.581], ["O", "2b", 0, 0.5, 0.0269], ["O", "4c", 0.3002, 0, 0.0244], ["O", "4d", 0, 0.1687, 0.1959], ["O", "8e", 0.1579, 0.2055, 0.6355]], "relaxed_in": "BLYP", "starting_structure": "a measured one from the Crystallography Open Database", "before_relaxation": {"space_group": "Imm2", "cell": {"a": 8.367, "b": 10.73, "c": 5.115}, "sites": [["Zn", "8e", 0.2047, 0.1613, 0], ["H", "4c", 0.374, 0, 0.1904], ["H", "4c", 0.4256, 0, 0.6432], ["Si", "4d", 0, 0.1465, 0.5076], ["O", "2a", 0, 0, 0.5912], ["O", "2b", 0, 0.5, 0.0195], ["O", "4c", 0.305, 0, 0.041], ["O", "4d", 0, 0.1669, 0.1938], ["O", "8e", 0.1602, 0.2055, 0.6362]]}}, "measured": ["Measured at an unlisted temperature: a = 8.367 Å, b = 10.730 Å and c = 5.115 Å (Zeitschrift für Kristallographie, 1977; COD 9008269). The relaxed volume is 7.0% larger. In the measured cell, the relaxed fractional coordinates put every atom within 0.12 Å of its measured place."], "notes_on_the_results": {"notes": ["Relaxed Zn₄Si₂O₇(OH)₂·H₂O (its formula unit is taken as Zn₂H₂SiO₅): space group Imm2, 20 atoms in the primitive cell, 12.28 Å³ per atom, 3.26 g/cm³", "Neighbours: Zn has 4 O (2 at 1.99, 1 at 2.00 and 1 at 2.02 Å) [ZnO₄ tetrahedron]. H1 and H2 have 1 O at 0.97 to 0.98 Å, and face 1 O at 2.18 to 2.20 Å (O–H···O 155 to 170°). Si has 4 O (1 at 1.64 and 3 at 1.65 Å) [SiO₄ tetrahedron]. O1 has 2 Si at 1.65 Å (152° apart). O2 has 2 H at 0.98 Å (101° apart). O3 has 1 H at 0.97 Å and 2 Zn at 1.99 Å (Zn–O–Zn 129°). O4 and O5 have 1 Si at 1.64 to 1.65 Å and 2 Zn at 1.99 to 2.02 Å. The shortest Zn–Si distance is 3.12 Å, Si–Si 3.20 Å and Zn–Zn 3.32 Å.", "Formation energy: −1.773 eV per atom, from hcp Zn (space group P6_3/mmc), H₂ molecules, Si (space group Fd-3m) and O₂ molecules.", "Magnetism: no moments survive from a start with parallel spins.", "Band gap (BLYP): 3.14 eV, indirect, from the zone-boundary point k = (0, 0.5, 0.5) to Γ. The least direct gap is 3.32 eV, at Γ. Here k is in the reciprocal axes of the conventional cell."]}, "run_times": {"this_calculation": ["BLYP single point (20 atoms, 45 k-points, spin-polarised): 21 s on 4 vCPUs (AMD EPYC).", "BLYP relaxation (20 atoms, 45 k-points, 15 steps): 78 s on 4 vCPUs (AMD EPYC).", "BLYP relaxation (20 atoms, 192 k-points, 2 steps): 9 s on 16 vCPUs (AMD EPYC).", "BLYP single point with band energies, 2 runs (20 atoms, 45 k-points): 10 s (bands at 10 k-points) and 21 s (bands at 52 k-points) on 4 vCPUs (AMD EPYC).", "Together these used 11 vCPU-minutes."]}}